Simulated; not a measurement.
{"material": "amorphous Al₀.₆Ti₀.₄O₁.₇ on Si", "family": "amorphous insulators on silicon, germanium and other cubic channels", "design": {"channel": "Si", "host": "Al", "guest": "Ti", "share": 0.4, "nitrogen": 0}, "what": "one cell of amorphous Al₀.₆Ti₀.₄O₁.₇", "formula": "Al26Ti17O73", "method": "Quenched from the melt with the learned potential PET-MAD, which also gave the vibrations, and relaxed with its cell in r²SCAN (our DFT code). The gap with vibrations is from one snapshot, so its difference from the gap at rest is noisy. A gap is at Γ. It passes over one filled level for every 20 anions, and up to as many empty ones that are spread over fewer than ten atoms. The optical permittivity is from r²SCAN in VASP.", "check_against_measurements": {"summary": "This method failed its check, against internal photoemission from one group on 12 channels and photoemission from seven groups on silicon. Between channels, a change in the insulator's conduction edge over the channel's valence edge was 0.68 eV off (root mean square), where 0.5 was allowed and predicting no change gives 0.70. A change of insulator was 0.69 eV off for electrons, against 0.64, and 0.87 for holes, against 0.92. Without silica, both were about twice as far off as predicting no change. Against internal photoemission, the conduction edges of insulators other than silica lay 0.5 eV too low on silicon, on average, and 0.5 eV too high on germanium. Barriers for holes were 0.7 eV too high on average, and Al₂O₃'s and HfO₂'s on silicon 0.9 to 2.3 eV too high. Nine of the alloy channels weren't compared, SiGe among them. The channel's gap, which the barrier for electrons subtracts, is unchecked, as are the density, the permittivity and the bonds.", "properties": {}}, "caveats": ["By our own rule, a cell is partly crystallised if its cations' strongest Bragg peak is over half a perfect crystal's. Glassy ones have 0.15 to 0.4 of it, and some lie between.", "The hybrid's gaps of these glasses can miss those of real films by about 2 eV either way. Silica's is 9.9 eV against a measured 8.9 (Afanas'ev and Stesmans, 2000)."], "quench_ps": 14.1, "partly_crystallised": false, "density_g_cm3": 3.168, "optical_permittivity_zz": 3.46, "gap_ev": {"r2scan": 3.778, "hse06": 5.092, "dielectric_dependent_pbe0": 6.27, "dielectric_dependent_pbe0_with_vibrations": 5.916}, "cations": {"Al": {"anions_around": 4.577, "median_bond_angstrom": 1.799}, "Ti": {"anions_around": 5.118, "median_bond_angstrom": 1.912}}, "largest_force_left_ev_angstrom": 0.024, "structure_from_learned_potential": {"lattice_angstrom": [[11.324, 0.0, 0.0], [0.0, 11.324, 0.0], [0.0, 0.0, 11.324]], "sites_fractional": [["O", 0.2144, 0.9942, 0.3399], ["O", 0.7308, 0.5581, 0.1985], ["O", 0.1875, 0.6092, 0.5391], ["O", 0.1589, 0.878, 0.8469], ["O", 0.878, 0.1624, 0.42], ["O", 0.5513, 0.8087, 0.4921], ["O", 0.9608, 0.9983, 0.7529], ["Ti", 0.0877, 0.626, 0.184], ["O", 0.7433, 0.7238, 0.5688], ["O", 0.0851, 0.3764, 0.5051], ["O", 0.5472, 0.0565, 0.1251], ["O", 0.1705, 0.7617, 0.2017], ["O", 0.3513, 0.2357, 0.0553], ["O", 0.7043, 0.9461, 0.849], ["Al", 0.9652, 0.15, 0.8112], ["O", 0.447, 0.6211, 0.5738], ["Ti", 0.6, 0.6571, 0.6134], ["Al", 0.8353, 0.5163, 0.5763], ["O", 0.965, 0.9746, 0.2716], ["O", 0.3695, 0.6398, 0.28], ["O", 0.0305, 0.2343, 0.704], ["Ti", 0.4139, 0.8317, 0.5877], ["Ti", 0.1098, 0.8951, 0.2781], ["Al", 0.467, 0.569, 0.8621], ["Ti", 0.4421, 0.3591, 0.0514], ["O", 0.3808, 0.4617, 0.152], ["Al", 0.7333, 0.7131, 0.2256], ["O", 0.5303, 0.7991, 0.7153], ["O", 0.7234, 0.7757, 0.0838], ["Al", 0.4906, 0.1484, 0.573], ["Al", 0.8047, 0.994, 0.734], ["Al", 0.0962, 0.4997, 0.9531], ["O", 0.4126, 0.8044, 0.1529], ["O", 0.2694, 0.7563, 0.9808], ["Ti", 0.3029, 0.3561, 0.8039], ["O", 0.7297, 0.3442, 0.3663], ["Al", 0.9241, 0.7491, 0.4513], ["O", 0.8609, 0.9737, 0.0416], ["O", 0.438, 0.4133, 0.8903], ["O", 0.9456, 0.5958, 0.4999], ["Ti", 0.791, 0.8562, 0.969], ["O", 0.5463, 0.2048, 0.9437], ["Al", 0.9136, 0.2708, 0.0468], ["O", 0.8822, 0.7746, 0.8646], ["O", 0.8167, 0.3601, 0.1632], ["Al", 0.078, 0.9061, 0.7173], ["O", 0.5484, 0.4602, 0.3408], ["O", 0.1787, 0.3907, 0.8822], ["O", 0.719, 0.9556, 0.3703], ["Ti", 0.5625, 0.9558, 0.7481], ["Al", 0.6179, 0.3928, 0.4685], ["Al", 0.3997, 0.4892, 0.3061], ["Al", 0.0854, 0.5219, 0.46], ["O", 0.2767, 0.7541, 0.6767], ["O", 0.3258, 0.591, 0.7998], ["O", 0.3324, 0.1787, 0.5364], ["O", 0.4637, 0.9892, 0.8661], ["Ti", 0.2157, 0.0611, 0.4922], ["O", 0.9511, 0.6318, 0.0977], ["O", 0.3218, 0.0012, 0.0375], ["Al", 0.9597, 0.679, 0.7726], ["Al", 0.9754, 0.0462, 0.1144], ["O", 0.3127, 0.416, 0.4028], ["O", 0.943, 0.1878, 0.1786], ["O", 0.8598, 0.3655, 0.5712], ["O", 0.5849, 0.3329, 0.137], ["Al", 0.8741, 0.0084, 0.3939], ["Al", 0.1746, 0.7721, 0.5413], ["O", 0.0824, 0.5344, 0.307], ["O", 0.1025, 0.9545, 0.1017], ["O", 0.0896, 0.1371, 0.4907], ["O", 0.8102, 0.1487, 0.767], ["O", 0.5966, 0.5884, 0.7748], ["Ti", 0.6001, 0.0464, 0.3108], ["O", 0.5735, 0.1437, 0.7119], ["Al", 0.2236, 0.7198, 0.8318], ["O", 0.5942, 0.7321, 0.291], ["Ti", 0.6484, 0.1873, 0.0857], ["O", 0.3209, 0.8061, 0.4581], ["O", 0.698, 0.9637, 0.628], ["Ti", 0.9844, 0.2669, 0.5533], ["O", 0.9714, 0.4151, 0.0047], ["O", 0.6759, 0.5123, 0.5544], ["O", 0.1849, 0.5592, 0.0709], ["Ti", 0.4538, 0.7773, 0.3278], ["O", 0.754, 0.5297, 0.9583], ["Ti", 0.3471, 0.6604, 0.1013], ["O", 0.6919, 0.3673, 0.7802], ["O", 0.1711, 0.9378, 0.5951], ["Al", 0.7309, 0.5131, 0.8102], ["O", 0.4616, 0.9516, 0.2997], ["Al", 0.3081, 0.5838, 0.6373], ["O", 0.8479, 0.7398, 0.3202], ["O", 0.4442, 0.9888, 0.614], ["O", 0.307, 0.4178, 0.6503], ["O", 0.8548, 0.5656, 0.7283], ["O", 0.0745, 0.795, 0.4165], ["Al", 0.7116, 0.866, 0.5063], ["Al", 0.2043, 0.9012, 0.9976], ["Ti", 0.8442, 0.5128, 0.0817], ["Al", 0.3505, 0.3353, 0.522], ["O", 0.9929, 0.1616, 0.9617], ["Al", 0.4282, 0.9568, 0.1438], ["O", 0.088, 0.622, 0.8488], ["O", 0.0348, 0.7656, 0.663], ["Ti", 0.6723, 0.2223, 0.8189], ["O", 0.7652, 0.2232, 0.982], ["O", 0.714, 0.1505, 0.2318], ["O", 0.3224, 0.1953, 0.8157], ["Ti", 0.398, 0.1207, 0.9354], ["Al", 0.671, 0.4227, 0.2427], ["O", 0.8783, 0.8952, 0.5029], ["O", 0.4638, 0.6221, 0.0052], ["Al", 0.8331, 0.2425, 0.2905], ["O", 0.5077, 0.3147, 0.5464], ["O", 0.5603, 0.1245, 0.4349]]}, "structure_after_r2scan": {"lattice_angstrom": [[11.191, -0.404, 0.003], [-0.404, 11.478, 0.034], [0.003, 0.034, 10.961]], "sites_fractional": [["O", 0.2126, 0.0034, 0.3491], ["O", 0.7569, 0.5664, 0.2186], ["O", 0.1776, 0.6044, 0.5414], ["O", 0.1516, 0.8598, 0.8589], ["O", 0.8716, 0.1885, 0.4282], ["O", 0.5559, 0.8004, 0.4855], ["O", 0.9716, 0.9975, 0.7623], ["Ti", 0.1115, 0.6363, 0.1826], ["O", 0.7515, 0.7386, 0.593], ["O", 0.0663, 0.373, 0.4875], ["O", 0.5562, 0.0557, 0.1205], ["O", 0.1726, 0.7929, 0.1768], ["O", 0.3592, 0.2193, 0.055], ["O", 0.7225, 0.9345, 0.8311], ["Al", 0.9705, 0.1429, 0.8163], ["O", 0.4429, 0.6071, 0.569], ["Ti", 0.6, 0.6604, 0.6103], ["Al", 0.8293, 0.508, 0.5874], ["O", 0.9674, 0.9923, 0.2825], ["O", 0.3478, 0.6294, 0.2701], ["O", 0.0642, 0.2363, 0.7162], ["Ti", 0.4164, 0.8313, 0.5842], ["Ti", 0.1004, 0.9081, 0.276], ["Al", 0.4616, 0.5583, 0.8495], ["Ti", 0.4454, 0.3548, 0.0341], ["O", 0.3878, 0.4631, 0.1327], ["Al", 0.7313, 0.7153, 0.2464], ["O", 0.5226, 0.7955, 0.7145], ["O", 0.7363, 0.7843, 0.1035], ["Al", 0.4848, 0.1452, 0.5721], ["Al", 0.8194, 0.9873, 0.6962], ["Al", 0.11, 0.4973, 0.9444], ["O", 0.432, 0.7933, 0.145], ["O", 0.2853, 0.7512, 0.9753], ["Ti", 0.2189, 0.2944, 0.7668], ["O", 0.7295, 0.3572, 0.3717], ["Al", 0.9151, 0.7568, 0.5003], ["O", 0.8635, 0.9866, 0.0382], ["O", 0.4487, 0.4094, 0.8814], ["O", 0.9336, 0.5928, 0.5007], ["Ti", 0.7979, 0.8595, 0.9721], ["O", 0.55, 0.204, 0.9326], ["Al", 0.9181, 0.2826, 0.0474], ["O", 0.8932, 0.7694, 0.8847], ["O", 0.8249, 0.372, 0.1648], ["Al", 0.0756, 0.8982, 0.727], ["O", 0.544, 0.4584, 0.3325], ["O", 0.1867, 0.3833, 0.8859], ["O", 0.7352, 0.9831, 0.3753], ["Ti", 0.5733, 0.9519, 0.7481], ["Al", 0.6098, 0.399, 0.4658], ["Al", 0.3942, 0.4841, 0.2925], ["Al", 0.0669, 0.5237, 0.4576], ["O", 0.2726, 0.7629, 0.6722], ["O", 0.3223, 0.5928, 0.7919], ["O", 0.3177, 0.1759, 0.5487], ["O", 0.4794, 0.9913, 0.8723], ["Ti", 0.1948, 0.062, 0.5009], ["O", 0.9722, 0.6467, 0.1027], ["O", 0.3242, 0.9837, 0.0447], ["Al", 0.9571, 0.6753, 0.7858], ["Al", 0.9797, 0.0668, 0.113], ["O", 0.3089, 0.4006, 0.3922], ["O", 0.9444, 0.2024, 0.1847], ["O", 0.8613, 0.3626, 0.5993], ["O", 0.5931, 0.3431, 0.1238], ["Al", 0.8978, 0.0364, 0.4189], ["Al", 0.1777, 0.7684, 0.5323], ["O", 0.0748, 0.5395, 0.302], ["O", 0.0983, 0.9713, 0.1037], ["O", 0.0496, 0.1103, 0.5022], ["O", 0.827, 0.1469, 0.7425], ["O", 0.5987, 0.5889, 0.7699], ["Ti", 0.6082, 0.0515, 0.3104], ["O", 0.5801, 0.1414, 0.7043], ["Al", 0.2313, 0.7192, 0.8271], ["O", 0.5817, 0.6964, 0.2905], ["Ti", 0.646, 0.1971, 0.0766], ["O", 0.3193, 0.7969, 0.4479], ["O", 0.6841, 0.9676, 0.6121], ["Ti", 0.9699, 0.2668, 0.5561], ["O", 0.9752, 0.4263, 0.9998], ["O", 0.6758, 0.5182, 0.5512], ["O", 0.1945, 0.5597, 0.0674], ["Ti", 0.4518, 0.7641, 0.3217], ["O", 0.7534, 0.5326, 0.9723], ["Ti", 0.3658, 0.6509, 0.0834], ["O", 0.6924, 0.3678, 0.778], ["O", 0.1684, 0.9335, 0.5977], ["Al", 0.721, 0.5128, 0.8214], ["O", 0.4772, 0.9356, 0.2974], ["Al", 0.3012, 0.5639, 0.6319], ["O", 0.8068, 0.7723, 0.3764], ["O", 0.4404, 0.9851, 0.6099], ["O", 0.2848, 0.4013, 0.6459], ["O", 0.8506, 0.563, 0.7388], ["O", 0.0624, 0.7957, 0.4161], ["Al", 0.7166, 0.8651, 0.49], ["Al", 0.1979, 0.878, 0.0212], ["Ti", 0.8589, 0.5242, 0.0886], ["Al", 0.3483, 0.3297, 0.5189], ["O", 0.0018, 0.1746, 0.9678], ["Al", 0.4428, 0.9441, 0.1376], ["O", 0.0912, 0.6168, 0.8412], ["O", 0.0114, 0.7643, 0.657], ["Ti", 0.6843, 0.2203, 0.8083], ["O", 0.7744, 0.227, 0.9736], ["O", 0.7116, 0.1689, 0.2302], ["O", 0.2952, 0.1652, 0.8176], ["Ti", 0.3907, 0.109, 0.9366], ["Al", 0.6736, 0.4302, 0.2401], ["O", 0.8833, 0.927, 0.5403], ["O", 0.4853, 0.6274, 0.988], ["Al", 0.8313, 0.2609, 0.2917], ["O", 0.5022, 0.3126, 0.5479], ["O", 0.547, 0.1294, 0.4265]]}, "run_times": ["r²SCAN and HSE06 on the channel's crystal in our DFT code (8 atoms): 26 s on 16 vCPUs (Intel Xeon).", "melt, quench and vibrations of the glass with PET-MAD, 6 runs (116 atoms): 2,642 to 3,675 s each on 4 vCPUs (AMD EPYC).", "r²SCAN relaxation of the glass in our DFT code, 6 runs (116 atoms): 158 to 396 s each on 16 vCPUs (AMD EPYC, Intel Xeon).", "levels of the glass in our DFT code, once with HSE06 and twice with dielectric-dependent PBE0, 6 runs (116 atoms): 231 to 496 s each on 16 vCPUs (AMD EPYC, Intel Xeon).", "melt and quench of the insulator on the channel with PET-MAD, 10 runs (231 atoms): 546 to 1,390 s each on 16 vCPUs (AMD EPYC, Intel Xeon).", "r²SCAN relaxation of the stack in our DFT code, 10 runs (231 atoms): 134 to 501 s each on 16 vCPUs (AMD EPYC, Intel Xeon)."]}